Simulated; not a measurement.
{"formula": "Nb2Cr", "space_group": "I4/mmm", "property": "magnetic moments under pressure", "method": {"name": "r²SCAN, from cells of slightly less and more volume with the shape and atoms relaxed, at 0 K", "program": "dft", "known_error": "In our tests of r²SCAN on three strongly magnetic metals, the net moment's fall with pressure was within 12% of the measured one in two of them, but three times too small in YFe₂, and in 29 crystals whose d ln m/d ln V was 1 or more, another meta-GGA found no magnetic order in half, and typically differed by a factor of two in the rest."}, "notes": ["The remaining notes are on the crystal's structure and ground state.", "r²SCAN puts the magnetic metals Cr, Fe and Co too low in energy beside many of their compounds, so one that has been made can seem unstable, most of all where that element is among its competing phases."], "caution": "The crystal's structure or ground state is in some doubt; see the notes after the results.", "structure": {"cell": {"a": 3.13, "c": 9.735}, "sites": [["Nb", "4e", 0, 0, 0.3443], ["Cr", "2a", 0, 0, 0]], "relaxed_in": "r²SCAN", "starting_structure": "a guess, made by putting other elements into a known structure and scaling its cell"}, "values": {"log_moment_slope_with_log_volume": 13.8, "hydrostatic_bulk_modulus_GPa": 176}, "ground_state": {"method": "r²SCAN", "program": "dft", "energy_above_hull_meV_per_atom": 141, "magnetic_order": "ferromagnetic"}, "notes_on_the_results": {"notes": ["With 2% less and more volume (steps of 0.02 in ln V), and the shape and atoms relaxed, in the same magnetic order, the pressure changes by +3.67 and −3.35 GPa, which is a bulk modulus of 176 GPa. Each 1% of volume changes a by 0.33% and c by 0.33%.", "The integral of the spin density's size, which is 0.33 μB per atom, changes by −27.12% when squeezed and by +28.19% when stretched, so d ln m/d ln V is 13.83. The net moment changes by −0.083 and +0.081 μB per formula unit.", "The remaining notes are on the crystal's structure and ground state.", "DFT often gives a metal weak moments that the real one lacks, so this one's may not be real."]}, "run_times": {"this_property": ["r²SCAN relaxation in a fixed cell, 6 runs (3 atoms, 4,608 k-points, spin-polarised): from 8 s (2 steps) to 26 s (3 steps) on 16 vCPUs, summing to 84 s."]}}